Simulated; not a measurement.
{"series": "Loss of PF3 from Os(PF3)ₙ as a neutral molecule, in the gas", "what_changes": "the number of ligands, n", "about": "These values are gathered from the members' own records, and the series may have further members that aren't given here. A pair of members is compared in the methods that have both. The methods disagree on it if two put it in opposite orders, each by more than any stated margin, and it's otherwise too close to tell if one is within that margin. Signs are counted likewise. A percentage is null where the mean size is within the margin. Agreement between methods doesn't show that they're right.", "quantities": [{"quantity": "the reaction's enthalpy at 298 K, in kJ/mol", "methods_and_checks": ["Single points, in Gaussian bases, on PBE0-D3(BJ) structures, with shared vibrational and spin–orbit terms. CCSD(T) is in a triple-zeta basis, with MP2's correction to quadruple zeta. A member may never have been made. The check that follows covers only the members that are marked as within it. On 25 measured binding enthalpies of neutral ligands (mostly CO on transition metals, and amines and ethers on group 13), ωB97M-V is off by a mean of 13 kJ/mol (12%), and misses the marks that were set beforehand."], "members": [{"member": "Os(PF3)5", "note": "It's within the check.", "ωB97M-V": 219.7, "PBE0-D3(BJ)": 221.3, "r²SCAN-D4": 215.2, "ωB97M(2)": 222.7, "CCSD(T)": 206.7}, {"member": "Os(PF3)4", "note": "It's within the check. In ωB97M-V the triplet of Os(PF3)3 is only 14 kJ/mol higher, which is too little to be sure of its spin.", "ωB97M-V": 218.2, "PBE0-D3(BJ)": 229.3, "r²SCAN-D4": 229.4, "ωB97M(2)": 226.7, "CCSD(T)": 213.6}, {"member": "Os(PF3)3", "note": "It's within the check. In ωB97M-V the triplet of Os(PF3)3 is only 14 kJ/mol higher, which is too little to be sure of its spin. In ωB97M-V the triplet of Os(PF3)2 is only 14 kJ/mol higher, which is too little to be sure of its spin.", "ωB97M-V": 200.4, "PBE0-D3(BJ)": 213.4, "r²SCAN-D4": 213.6, "ωB97M(2)": 203.7, "CCSD(T)": 187.1}], "agreement": {"margin": 4.0, "all methods": {"on_each_member's_sign": {"agree": 3, "disagree": 0}, "on_each_pair's_order": {"agree": 1, "disagree": 0, "too_close_to_tell": 2}}, "PBE0-D3(BJ) against ωB97M-V": {"on_each_member's_sign": {"agree": 3, "disagree": 0}, "on_each_pair's_order": {"agree": 2, "disagree": 0, "too_close_to_tell": 1}, "mean_difference": 8.57, "mean_absolute_difference_as_percent_of_the_mean_size": 4.0, "mean_absolute_difference_in_changes_between_members_as_percent_of_their_mean_size": 59.1}, "r²SCAN-D4 against ωB97M-V": {"on_each_member's_sign": {"agree": 3, "disagree": 0}, "on_each_pair's_order": {"agree": 1, "disagree": 0, "too_close_to_tell": 2}, "mean_difference": 6.63, "mean_absolute_difference_as_percent_of_the_mean_size": 4.5, "mean_absolute_difference_in_changes_between_members_as_percent_of_their_mean_size": 91.7}, "ωB97M(2) against ωB97M-V": {"on_each_member's_sign": {"agree": 3, "disagree": 0}, "on_each_pair's_order": {"agree": 2, "disagree": 0, "too_close_to_tell": 1}, "mean_difference": 4.93, "mean_absolute_difference_as_percent_of_the_mean_size": 2.3, "mean_absolute_difference_in_changes_between_members_as_percent_of_their_mean_size": 28.5}, "CCSD(T) against ωB97M-V": {"on_each_member's_sign": {"agree": 3, "disagree": 0}, "on_each_pair's_order": {"agree": 2, "disagree": 0, "too_close_to_tell": 1}, "mean_difference": -10.3, "mean_absolute_difference_as_percent_of_the_mean_size": 4.8, "mean_absolute_difference_in_changes_between_members_as_percent_of_their_mean_size": 45.1}}}, {"quantity": "the length of the bond that breaks, in Å", "methods_and_checks": ["Relaxed in PBE0-D3(BJ), in the DFT code. On 33 measured gas-phase bond lengths, PBE0-D3(BJ) is off by a mean of 0.009 Å (0.5%), and passes the marks that were set beforehand."], "members": [{"member": "Os(PF3)5", "PBE0-D3(BJ)": 2.25}, {"member": "Os(PF3)4", "PBE0-D3(BJ)": 2.237}, {"member": "Os(PF3)3", "PBE0-D3(BJ)": 2.192}]}]}